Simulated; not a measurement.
{"formula": "Sr2Au2Ga", "space_group": "C2/c", "property": "Bader charges", "method": {"name": "r²SCAN, with Bader's analysis of the density", "program": "our DFT code", "known_error": "In our tests on over 100 crystals, our DFT code's and VASP's mean charges of an element differed by 0.01 e in the median, and by about 0.3 e at most, in perchlorates, where our DFT code's match a calculation with all the electrons."}, "notes": ["A Bader charge is not an oxidation state: in a salt it's usually smaller, and in an alloy it also counts how the atoms share the space.", "Our own script averages the atoms' charges, and gives any maximum of the density on a bond between two like atoms of a non-metal or metalloid to those atoms.", "Electrons between the atoms, as in an electride, count as an atom's unless the density has a maximum there.", "The values leave out spin–orbit coupling."], "structure": {"cell": {"a": 10.7, "b": 6.045, "c": 8.253, "beta": 103.96}, "sites": [["Sr", "8f", 0.1509, 0.1334, 0.1506], ["Au", "8f", 0.1294, 0.3701, 0.4937], ["Ga", "4e", 0, 0.6396, 0.25]], "relaxed_in": "r²SCAN", "starting_structure": "a calculated one, made by putting other elements into a structure from the Materials Project or the Crystallography Open Database and relaxing it with the learned potential PET-OMat"}, "values": {"mean_charges_e": {"Sr": 1.35, "Au": -1.19, "Ga": -0.32}, "mean_basin_volumes_Å3": {"Sr": 20.3, "Au": 31.2, "Ga": 26.4}}, "ground_state": {"method": "r²SCAN", "program": "our DFT code", "energy_above_hull_meV_per_atom": 67, "magnetic_order": "none"}, "run_times": {"this_property": ["Our DFT code, r²SCAN single point with Bader charges (10 atoms, 320 k-points): 13 s on 16 vCPUs (AMD EPYC)."]}}